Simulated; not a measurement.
{"step": "SiBr3I* → SiBr2I* + Br*", "face": "TiSi(210)", "about": "Part of a network of reactions for the thermal atomic layer deposition of TiSi on itself. The slab was cut from the crystal at rev-vdW-DF2's lattice (a = 6.520, b = 3.632, c = 4.994 Å), and is 8.2 Å thick, with its lowest 56% of atoms held and Si outermost. In rev-vdW-DF2 it had the lowest surface energy of 38 endings of 9 low-index faces that aren't polar, each in its smallest cell, at chemical potentials midway between those of the film's equilibria with its two neighbouring solids. In rev-vdW-DF2's tests of this slab with Cl, CO and an adatom, a finer k-mesh than the energies' moved an energy of adsorption by up to 0.005 eV (0.3%), a wider cell (where the site was the same) by 0.006 eV (0.4%), and more held layers by 0.03 eV (1.6%), where the percentages are of those energies' mean size.", "method": "Plane-wave PAW DFT in our DFT code. rev-vdW-DF2 made the structures and vibrations, from starts that learned potentials proposed, and r²SCAN+rVV10, optB88-vdW and RPBE are single points on those structures. optB88-vdW is close kin to rev-vdW-DF2, so their agreement shows little, and RPBE has no dispersion, so it binds large fragments too weakly. A star marks what is adsorbed. Each fragment is alone in its cell on a clean face, where a film that grows is crowded and rough. Energies are electronic, with no zero-point energy unless they say so. The slab is Ti32Si32, with its lowest 36 atoms held, in a cell of 0.97 nm² by 27.5 Å, with a dipole correction. Its k-mesh is 2×2 shifted for structures and 3×3 shifted for energies, which are extrapolated from a Gaussian smearing of 0.2 eV. Each energy had a search for lower electronic states. rev-vdW-DF2's also tested for a magnet, and the other methods have spin only where it found one. Wavenumbers are with the slab held still, so by the reduced mass the stretch of a bond to one of its atoms is too low, by up to about half where that atom is much the lighter. Reactants and products are each at their lowest found, and apart, from runs that aren't among those timed here. For a metal complex that any cycle doses, a whole silane, H2, O2, O3 and N2O, that is only among the forms in which it lands from the gas. Free molecules and solids were relaxed in rev-vdW-DF2 too, in cells and meshes of their own, and each method has one cutoff for them and the slab. Atoms count as bonded within 1.22 times the sum of their covalent radii plus 0.1 Å, and hollows of different stacking aren't told apart.", "search": "The learned potential PET-MAD began 18 scans and 40 guesses with the bonds half made, and refined the lowest, which it also tried at 24 other places. Another learned potential climbed from 32 copies of the lowest tops. DFT tried 2 of the lowest paths, and a lower one may exist. Moves between sites and conformers are taken to be faster than the step. One calculator jumped between all these structures, which is the likely cause of any warning on its trajectory's energy.", "known_errors": ["Against 15 barriers of small molecules on Ru, Rh, Ir and NiAl, derived from measurements (three are those of functionals that match molecular beams, one of them RPBE), the mean absolute error was 0.41 eV (46% of the mean size) in rev-vdW-DF2, 0.50 (55%) in r²SCAN+rVV10, 0.35 (39%) in optB88-vdW and 0.16 (18%) in RPBE. On average rev-vdW-DF2 put the 7 from the gas 0.56 eV (77%) too low, the 5 splittings on the surface 0.29 eV (31%) too low and the 3 recombinations 0.28 eV (22%) too high. In rev-vdW-DF2, 29 differences between them of over 0.2 eV (0.87 on average) were 58% off, and 86% had the right sign. So rev-vdW-DF2 missed our pass mark (0.2 eV and 25%, with differences under 50% off and 85% right in sign). RPBE met it. Trends between faces are barely tested. No measured case had a halogen, a precursor or a large ligand, or was on Mo or a silicide.", "A random 162 steps were searched again on PET-MAD alone, about three times as hard and from another seed. In rev-vdW-DF2 its top was over 0.1 eV lower (about 14% of a typical barrier) in 24, and that much higher in 11. Only 10 of the lower ones were converged saddles that lead to the products, and those were at most 0.5 eV lower.", "As a test of the program alone, VASP made r²SCAN+rVV10 single points on the same structures for 1099 steps of smaller fragments without spin. Its barriers differed from our DFT code's by a mean 0.004 eV (0.6% of their mean size), and by at most 0.03."], "outcome": "On the lowest proposed path DFT found no saddle, and its start relaxed straight to the products. The top is no stationary point: DFT relaxed it with its reacting coordinates held where PET-MAD's path was highest, and with springs on any other bond within the adsorbate that was about to part.", "reaction_energy_eV": {"rev-vdW-DF2": -2.0, "r²SCAN+rVV10": -1.9, "optB88-vdW": -1.99, "RPBE": -1.51, "range": "0.49 eV, 26% of their mean size (0.10 eV without RPBE)", "signs": "agree"}, "in_rev-vdW-DF2": {"apart": {"SiBr3I*": "I to 1 Ti", "Br*": "Br to 1 Ti", "SiBr2I*": "Si to 1 Ti; Br to 1 Ti; I to 1 Ti"}, "along_the_path": {"top": {"eV_against_the_top_on_the_structures_mesh": 0.0, "parting_Si2–Br4_Å": 2.28, "bonded": "Br to 1 Ti; I to 1 Si and 2 Ti"}, "after": {"eV_against_the_top_on_the_structures_mesh": -0.98, "parting_Si2–Br4_Å": 3.78, "bonded": "Br to 1 Ti (×2); Si to 1 Si; I to 2 Ti"}}, "at_the_top": {"bonds_to_the_slab_Å": {"Br1–Ti(s)": [2.71], "I5–Si(s)": [2.86], "I5–Ti(s)": [2.9, 2.96]}, "own_bonds_Å": {"Br1–Si2": 2.38, "Si2–Br3": 2.26, "Si2–Br4": 2.28, "Si2–I5": 2.92}, "bader_charge_e": -0.61, "bader_charges_e": {"Br1": -0.59, "Si2": 1.51, "Br3": -0.6, "Br4": -0.61, "I5": -0.31}, "work_function_eV": {"clean": 4.59, "with_it": 4.94}, "d_band_centre_of_the_bonded_atoms_when_clean_eV": 1.03, "largest_move_of_a_slab_atom_Å": 0.2, "wavenumbers_cm-1": "11 16 19 38 41 56 62 74 88 98 112 128 297 365 404", "structure_Å": "Br1 0.00 0.00 2.40; Si2 -1.22 1.74 3.48; Br3 -0.48 1.58 5.61; Br4 -3.41 1.11 3.47; I5 -0.63 4.12 1.89; Ti(s) -0.13 0.28 -0.29; Ti(s) 0.45 3.45 -0.78; Ti(s) -2.38 4.73 -0.34; Si(s) -0.24 6.18 -0.05"}}, "notes": ["SiBr3I* is taken as it lands from the gas, with no full bond from its Si to the slab. A form with one may be much lower, and may be the one in which it lands on another face.", "Another path has a saddle in rev-vdW-DF2, at +0.19 eV from this top.", "In rev-vdW-DF2, optB88-vdW the top lies below the reactants or the products, so the barrier is only the rise to the higher of those."], "doubts": ["Some of these results are doubtful; see the notes after them."], "notes_on_the_results": {"doubts": ["On PET-MAD the molecule broke as it landed in 12 of 112 tries, so it probably also has a faster way to split than this one."]}, "run_times": ["a search for a fragment's poses with the learned potential PET-MAD (69 atoms): 463 s on 16 vCPUs (Intel Xeon).", "a search for a step's saddles with the learned potential PET-MAD (69 atoms): 1,196 s on 16 vCPUs (AMD EPYC).", "rev-vdW-DF2 search for a saddle and its ends in our DFT code, with the learned potential PET-MAD choosing the steps, 2 runs (69 atoms): 122 to 407 s each on 16 vCPUs (AMD EPYC).", "rev-vdW-DF2 relaxation of a slab in our DFT code (64 atoms): 52 s on 16 vCPUs (Intel Xeon).", "rev-vdW-DF2 single point on a slab in our DFT code, with a search for lower electronic states, 3 runs (64 to 69 atoms): 33 to 312 s each on 16 vCPUs (AMD EPYC, Intel Xeon).", "r²SCAN+rVV10 single point on a slab in our DFT code, with a search for lower electronic states, 2 runs (64 to 69 atoms): 89 to 136 s each on 16 vCPUs (AMD EPYC).", "optB88-vdW single point on a slab in our DFT code, with a search for lower electronic states, 2 runs (64 to 69 atoms): 43 to 65 s each on 16 vCPUs (Intel Xeon).", "RPBE single point on a slab in our DFT code, with a search for lower electronic states, 2 runs (64 to 69 atoms): 33 to 74 s each on 16 vCPUs (AMD EPYC, Intel Xeon).", "searches for saddles and their ends with a learned potential, and not DFT (69 atoms): 25 s on one shared H100.", "rev-vdW-DF2 force constants of an adsorbate by finite differences in our DFT code (69 atoms): 477 s on 16 vCPUs (AMD EPYC)."]}